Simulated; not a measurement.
{"formula": "Sr2GaSiP", "space_group": "P2_1/m", "property": "point defect", "of": {"defect": "La on Sr's site", "site": ["Sr", "2e", 0.231, 0.25, 0.964]}, "method": {"name": "r²SCAN+rVV10 supercell at one k-point, searched from several starting structures in PBEsol, corrected for its size, and set against HSE06's band edges", "program": "VASP 6.6.1, with our DFT code for the band edges and the permittivity, and pydefect 0.10.1 for the correction"}, "notes": ["Charges from +1 to −1 were calculated, in a supercell of 50 atoms whose images lie 10.9 Å apart. There, at one mean-value k-point, away from Γ, VASP relaxed eleven defect structures with PBEsol, and then, with r²SCAN+rVV10, the best at each charge that the defect held. A relaxation stops, often at its first step in the second functional, once it is predicted to gain under 4 meV more in the first or 8 meV in the second, and that gain is counted. One that runs out of steps may have up to 50 meV left. The size correction (after Kumagai and Oba) uses a static permittivity of 17 to 26 by axis. Of two sites it is on the one that is lowest at a charge of +1, by 0.21 eV in PBEsol. Its other charges were started only there, and on another site its levels may differ.", "Only the nearest neighbours are listed, so longer bonds may be left out."], "caution": "Some of these results are doubtful; see the notes after them.", "structure": {"cell": {"a": 7.446, "b": 4.199, "c": 9.317, "beta": 107.5}, "sites": [["Sr", "2e", 0.1842, 0.25, 0.4029], ["Sr", "2e", 0.231, 0.25, 0.964], ["Ga", "2e", 0.5024, 0.25, 0.7344], ["Si", "2e", 0.68, 0.25, 0.3004], ["P", "2e", 0.823, 0.25, 0.8232]], "relaxed_in": "r²SCAN+rVV10", "starting_structure": "a calculated one from the Alexandria database"}, "values": {"host_band_gap_eV": 0.44, "stable_charges": [1, 0], "further_charges_may_be_stable": true, "transition_levels": [{"charges": "+1/0", "above_valence_band_eV": 0.43, "below_conduction_band_eV": 0.01, "kind": "shallow donor"}], "formation_energy_with_fermi_level_at_valence_band_top_eV": {"+1": 0.28, "0": 0.71}, "formation_energy_with_fermi_level_in_mid_gap_eV": 0.5, "growth_for_these_energies": {"favours_the_defect": "most", "chemical_potentials_from_elements_at_0_K_eV": {"La": -2.11, "Sr": -0.93}, "in_equilibrium_with": ["the phases into which the crystal would decompose, in its place", "solid Sr₃P₂ from the Materials Project", "solid SrGaSi from the Materials Project", "solid Sr₂Ga₃Si from OQMD", "solid Sr₄SiP₄ from the Materials Project", "solid Sr₃LaP₃ from our own calculations"]}}, "ground_state": {"method": "r²SCAN+rVV10", "program": "our DFT code", "energy_above_hull_meV_per_atom": 102, "magnetic_order": "none"}, "notes_on_the_results": {"notes": ["Aligned by the mean electrostatic potential, HSE06's valence-band top lies 0.21 eV below r²SCAN+rVV10's, and its conduction-band bottom 0.11 eV above r²SCAN+rVV10's, whose gap is 0.12 eV with the supercell's settings. Unless it is said below, a deep level stays put while those edges move, so its depth changes by that edge's shift.", "The level (+1/0) is shallow: no deeper state of its electron was found by a search that began in PBEsol, and a hydrogen-like model with a calculated band mass of 0.42 free-electron masses binds it by roughly 0.013 eV.", "At a charge of +1, it has 3 P at 2.81 to 2.89 Å, 1 Ga at 3.36 Å and 2 Si at 3.37 Å, where Sr had 3 P at 2.92 to 3.00 Å, 1 Ga at 3.35 Å and 2 Si at 3.45 Å.", "These energies put the crystal 102 meV per atom above its competing phases of other formulas, so it is taken as level with them, which narrows the chemical potentials' range or fixes them.", "Where La has a partly filled d or f shell, its levels are less sure, since r²SCAN misplaces such a shell. At a charge of −1 the extra electrons spread widely from each of the search's usual starting structures that settled in PBEsol, whose conduction band lies too low. So four distorted starting structures were relaxed again at a k-point where that band lies 0.25 eV higher. None gave a settled structure with those electrons localised in the gap. A DX centre isn't ruled out.", "No growth is in equilibrium with so unstable a crystal. Its own atoms' chemical potentials are on average 0.10 eV higher than those that are used, and one element's may be many times that, which would shift the formation energies, but not the levels.", "The remaining notes are on the crystal's structure and ground state.", "In r²SCAN+rVV10, a gap as narrow as this crystal's is often half the real one, or less."], "on_the_method": {"known_error": "Twenty donors' levels were 0.15 eV from measured ones on average, but the seven deeper than 0.1 eV were 0.4 off and the worst 1.4; formation energies were 0.5 eV off for Schottky and Frenkel pairs, nearly all in halides, and a like calculation of neutral oxygen vacancies was 0.8 eV off."}}, "run_times": {"this_property": ["Our DFT code, r²SCAN single point, 2 runs (10 atoms): 6 s (36 k-points) and 14 s (144 k-points) on 4 vCPUs (AMD EPYC).", "Our DFT code, r²SCAN single point with band energies (10 atoms, 90 k-points, bands at 157 k-points): 9 s on 16 vCPUs (AMD EPYC).", "Our DFT code, r²SCAN single point with band energies, 2 runs (10 atoms): 15 s (90 k-points, bands at 35 k-points) and 36 s (72 k-points, bands at 4 k-points) on 4 vCPUs.", "Our DFT code, HSE06 single point with band energies, 4 runs (10 atoms, 70 k-points): from 1.9 min (bands at 4 k-points) to 9.0 min (bands at 8 k-points) on 16 vCPUs, summing to 18 min.", "Our DFT code, r²SCAN DFPT Γ-point phonons, permittivity and Born charges with their ground state (10 atoms, 144 k-points, further k-points of its own for the field's response): 3.4 min on 16 vCPUs (AMD EPYC).", "pydefect, finite-size charge corrections, 10 runs: 2 to 3 s each on 4 vCPUs (AMD EPYC), summing to 21 s.", "Its runs, timed or not, include those on the perfect crystal, and any on an element, but not those behind its hull of competing phases."]}}